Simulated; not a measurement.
{"material": "amorphous Sr₀.₇Ga₀.₃O₁.₁₅ on Ge", "family": "amorphous insulators on silicon, germanium and other cubic channels", "design": {"channel": "Ge", "host": "Sr", "guest": "Ga", "share": 0.3, "nitrogen": 0}, "what": "one periodic stack of amorphous Sr₀.₇Ga₀.₃O₁.₁₅ and Ge(001), with two interfaces", "formula": "Ga18Sr42Ge88O85", "method": "A stack is periodic, with two abrupt interfaces on Ge(001), and has no native oxide, interlayer, hydrogen or fixed charge. The insulator has just enough extra anions to take the electrons of the faces' cut bonds. The insulator was melted and quenched between the faces by the learned potential PET-MAD, with every mass set to 25 u, under restraints that keep the channel whole, its back bonds free of anions, the anions apart and the film unpolarised. Then r²SCAN relaxed it for up to about eight steps at one k-point, with the channel's inner planes held, and lined up the two sides by the potentials at their atoms. The insulator's edges are medians over 6 cells of the glass alone, which PET-MAD quenched and r²SCAN relaxed. They are from PBE0 with 1/ε∞ of exact exchange, in one snapshot of PET-MAD's zero-point and 300 K vibrations. The channel's edges are HSE06's at r²SCAN's lattice, with the valence edge raised as spin–orbit coupling raises r²SCAN's. The code is our DFT code, but for the channel's lattice and spin–orbit shift and the glass's ε∞, which are VASP's.", "check_against_measurements": {"summary": "This method failed its check, against internal photoemission from one group on 12 channels and photoemission from seven groups on silicon. Between channels, a change in the insulator's conduction edge over the channel's valence edge was 0.68 eV off (root mean square), where 0.5 was allowed and predicting no change gives 0.70. A change of insulator was 0.69 eV off for electrons, against 0.64, and 0.87 for holes, against 0.92. Without silica, both were about twice as far off as predicting no change. Against internal photoemission, the conduction edges of insulators other than silica lay 0.5 eV too low on silicon, on average, and 0.5 eV too high on germanium. Barriers for holes were 0.7 eV too high on average, and Al₂O₃'s and HfO₂'s on silicon 0.9 to 2.3 eV too high. Nine of the alloy channels weren't compared, SiGe among them. The channel's gap, which the barrier for electrons subtracts, is unchecked, as are the density, the permittivity and the bonds.", "properties": {}}, "caveats": ["The potential feels no long-range field, and it sets where the ions near the interface end up, and so the interface's dipole. Melting eight pairs again in r²SCAN moved their mean barriers by up to 0.7 eV, and the standard errors leave that out.", "A stack has a gap if r²SCAN gives it over 0.3 eV at its one k-point. The others are averaged in, and the mean is unsound if they are the majority.", "By our own rule, a cell is partly crystallised if its cations' strongest Bragg peak is over half a perfect crystal's. Glassy ones have 0.15 to 0.4 of it, and some lie between.", "The hybrid's gaps of these glasses can miss those of real films by about 2 eV either way. Silica's is 9.9 eV against a measured 8.9 (Afanas'ev and Stesmans, 2000)."], "this_stack": {"electron_barrier_ev": 1.475, "hole_barrier_ev": 2.904, "r2scan_gap_at_one_k_point_ev": 0.857}, "mean_of_all_stacks": {"electron_barrier_ev": 1.723, "hole_barrier_ev": 2.655, "percent_with_a_gap": 100.0}, "partly_crystallised": false, "strongest_bragg_peak_of_the_cations": 0.181, "mean_atom_of_the_channel_faces": {"bonds_to_insulator_anions": 2.125, "bonds_to_insulator_cations": 0.062, "bonds_along_the_face": 0.0, "share_with_under_four_bonds": 0.0}, "largest_force_left_ev_angstrom": 0.063, "quench_ps": 13.8, "structure_from_learned_potential": {"lattice_angstrom": [[11.361, 0.0, 0.0], [0.0, 11.361, 0.0], [0.0, 0.0, 36.844]], "sites_fractional": [["Ge", 0.0222, 0.0098, 0.384], ["Ge", 0.2323, 0.2388, 0.3803], ["Ge", 0.9766, 0.4738, 0.3895], ["Ge", 0.2747, 0.767, 0.3881], ["Ge", 0.498, 0.97, 0.3968], ["Ge", 0.7638, 0.262, 0.3867], ["Ge", 0.5183, 0.5238, 0.383], ["Ge", 0.7415, 0.7218, 0.3873], ["Ge", 0.1158, 0.3783, 0.3465], ["Ge", 0.385, 0.1141, 0.3498], ["Ge", 0.1303, 0.8684, 0.3471], ["Ge", 0.3792, 0.6338, 0.346], ["Ge", 0.624, 0.3733, 0.3473], ["Ge", 0.8759, 0.1228, 0.348], ["Ge", 0.6285, 0.8702, 0.3506], ["Ge", 0.8749, 0.6137, 0.3479], ["Ge", 0.9978, 0.249, 0.3081], ["Ge", 0.2533, 0.0009, 0.3091], ["Ge", 0.9987, 0.7448, 0.3101], ["Ge", 0.249, 0.5024, 0.3097], ["Ge", 0.4973, 0.2462, 0.3098], ["Ge", 0.7479, 0.9983, 0.3104], ["Ge", 0.5044, 0.7558, 0.3082], ["Ge", 0.7493, 0.4968, 0.3084], ["Ge", 0.125, 0.125, 0.2698], ["Ge", 0.375, 0.375, 0.2698], ["Ge", 0.125, 0.625, 0.2698], ["Ge", 0.375, 0.875, 0.2698], ["Ge", 0.625, 0.125, 0.2698], ["Ge", 0.875, 0.375, 0.2698], ["Ge", 0.625, 0.625, 0.2698], ["Ge", 0.875, 0.875, 0.2698], ["Ge", 0.0, 0.0, 0.2313], ["Ge", 0.25, 0.25, 0.2313], ["Ge", 0.0, 0.5, 0.2313], ["Ge", 0.25, 0.75, 0.2313], ["Ge", 0.5, 0.0, 0.2313], ["Ge", 0.75, 0.25, 0.2313], ["Ge", 0.5, 0.5, 0.2313], ["Ge", 0.75, 0.75, 0.2313], ["Ge", 0.125, 0.375, 0.1927], ["Ge", 0.375, 0.125, 0.1927], ["Ge", 0.125, 0.875, 0.1927], ["Ge", 0.375, 0.625, 0.1927], ["Ge", 0.625, 0.375, 0.1927], ["Ge", 0.875, 0.125, 0.1927], ["Ge", 0.625, 0.875, 0.1927], ["Ge", 0.875, 0.625, 0.1927], ["Ge", 0.0, 0.25, 0.1542], ["Ge", 0.25, 0.0, 0.1542], ["Ge", 0.0, 0.75, 0.1542], ["Ge", 0.25, 0.5, 0.1542], ["Ge", 0.5, 0.25, 0.1542], ["Ge", 0.75, 0.0, 0.1542], ["Ge", 0.5, 0.75, 0.1542], ["Ge", 0.75, 0.5, 0.1542], ["Ge", 0.125, 0.125, 0.1156], ["Ge", 0.375, 0.375, 0.1156], ["Ge", 0.125, 0.625, 0.1156], ["Ge", 0.375, 0.875, 0.1156], ["Ge", 0.625, 0.125, 0.1156], ["Ge", 0.875, 0.375, 0.1156], ["Ge", 0.625, 0.625, 0.1156], ["Ge", 0.875, 0.875, 0.1156], ["Ge", 0.9997, 0.0019, 0.0753], ["Ge", 0.2543, 0.2479, 0.0768], ["Ge", 0.9971, 0.5024, 0.0759], ["Ge", 0.2577, 0.7491, 0.0755], ["Ge", 0.5016, 0.9956, 0.0756], ["Ge", 0.7496, 0.2543, 0.0763], ["Ge", 0.507, 0.4928, 0.0762], ["Ge", 0.756, 0.7469, 0.0753], ["Ge", 0.1294, 0.3773, 0.0399], ["Ge", 0.3817, 0.1267, 0.0376], ["Ge", 0.1339, 0.8813, 0.038], ["Ge", 0.3916, 0.6223, 0.0376], ["Ge", 0.64, 0.3825, 0.0345], ["Ge", 0.8747, 0.1345, 0.0367], ["Ge", 0.6338, 0.8738, 0.0364], ["Ge", 0.873, 0.6197, 0.0336], ["Ge", 0.0156, 0.253, 0.9986], ["Ge", 0.2362, 0.0274, 0.9981], ["Ge", 0.0312, 0.7367, 0.0011], ["Ge", 0.2439, 0.5129, 0.0019], ["Ge", 0.5233, 0.2344, 0.9991], ["Ge", 0.7399, 0.02, 0.9979], ["Ge", 0.5314, 0.7313, 0.9966], ["Ge", 0.7497, 0.5081, 0.9823], ["O", 0.277, 0.4758, 0.9564], ["O", 0.1084, 0.9917, 0.6568], ["Sr", 0.4221, 0.965, 0.7342], ["O", 0.8202, 0.7548, 0.426], ["O", 0.9376, 0.8023, 0.5088], ["O", 0.5069, 0.7395, 0.5282], ["Ga", 0.1867, 0.6258, 0.675], ["Ga", 0.6284, 0.0667, 0.4508], ["Sr", 0.2466, 0.2997, 0.6401], ["O", 0.645, 0.6337, 0.9745], ["O", 0.0705, 0.6752, 0.7079], ["O", 0.7218, 0.201, 0.6898], ["O", 0.2454, 0.6987, 0.4301], ["Sr", 0.132, 0.42, 0.724], ["Sr", 0.9615, 0.2195, 0.8506], ["O", 0.5319, 0.441, 0.8792], ["Sr", 0.0198, 0.7555, 0.4484], ["Ga", 0.9074, 0.471, 0.7787], ["O", 0.4426, 0.2828, 0.9618], ["Ga", 0.8789, 0.9526, 0.8504], ["O", 0.8192, 0.0832, 0.8733], ["O", 0.5651, 0.6485, 0.8311], ["Ga", 0.6593, 0.7614, 0.8567], ["O", 0.9973, 0.312, 0.9537], ["O", 0.8089, 0.9841, 0.9566], ["Sr", 0.5093, 0.2754, 0.6986], ["O", 0.6009, 0.5874, 0.5782], ["O", 0.5646, 0.1571, 0.8959], ["Sr", 0.2257, 0.6329, 0.7761], ["O", 0.9351, 0.0632, 0.5996], ["Sr", 0.398, 0.7992, 0.4727], ["O", 0.3612, 0.1154, 0.6845], ["O", 0.8448, 0.3199, 0.7938], ["Sr", 0.73, 0.4789, 0.8548], ["Sr", 0.9694, 0.6814, 0.8449], ["O", 0.1711, 0.9049, 0.5848], ["Ga", 0.9475, 0.4437, 0.9225], ["O", 0.5056, 0.4515, 0.5124], ["Ga", 0.0948, 0.0252, 0.6084], ["O", 0.2754, 0.006, 0.9525], ["Sr", 0.2428, 0.2572, 0.9379], ["O", 0.1215, 0.4835, 0.6566], ["Sr", 0.8553, 0.6532, 0.5523], ["O", 0.8872, 0.0285, 0.7227], ["Sr", 0.3921, 0.306, 0.7913], ["O", 0.9494, 0.0124, 0.8081], ["Sr", 0.6362, 0.4467, 0.4603], ["O", 0.2562, 0.2867, 0.4249], ["O", 0.6344, 0.6133, 0.4036], ["Sr", 0.5159, 0.3845, 0.5813], ["Sr", 0.9355, 0.1414, 0.6636], ["O", 0.3348, 0.4454, 0.6], ["O", 0.0036, 0.5218, 0.5825], ["O", 0.4578, 0.4767, 0.4239], ["O", 0.1279, 0.1236, 0.3949], ["O", 0.7238, 0.8185, 0.562], ["Sr", 0.0995, 0.8947, 0.7089], ["O", 0.5203, 0.7963, 0.62], ["Sr", 0.1547, 0.9665, 0.8089], ["Ga", 0.3986, 0.7066, 0.7183], ["Ga", 0.7272, 0.0818, 0.7218], ["O", 0.5543, 0.8718, 0.8736], ["Ga", 0.2398, 0.1595, 0.7157], ["O", 0.9644, 0.8621, 0.8814], ["O", 0.5983, 0.3802, 0.7549], ["O", 0.8729, 0.551, 0.9533], ["Ga", 0.5059, 0.2813, 0.872], ["O", 0.2027, 0.0378, 0.7482], ["Sr", 0.9904, 0.1658, 0.7616], ["Sr", 0.3829, 0.8026, 0.8376], ["Sr", 0.7273, 0.8067, 0.4838], ["O", 0.3418, 0.2841, 0.8704], ["Sr", 0.6218, 0.6009, 0.7638], ["Ga", 0.5743, 0.5871, 0.5275], ["Sr", 0.4595, 0.585, 0.6419], ["O", 0.4846, 0.0986, 0.4282], ["O", 0.8687, 0.3656, 0.4072], ["O", 0.313, 0.297, 0.7328], ["Ga", 0.6849, 0.2807, 0.7834], ["O", 0.4619, 0.7831, 0.9582], ["O", 0.3146, 0.8309, 0.699], ["Sr", 0.2039, 0.5929, 0.5843], ["Sr", 0.8207, 0.9997, 0.5499], ["Ga", 0.9763, 0.4847, 0.6309], ["Sr", 0.8032, 0.8831, 0.7648], ["Sr", 0.0365, 0.996, 0.9293], ["Sr", 0.9068, 0.1328, 0.462], ["O", 0.5426, 0.6615, 0.7007], ["Sr", 0.4916, 0.4921, 0.9416], ["O", 0.7157, 0.2004, 0.4294], ["O", 0.7667, 0.6708, 0.8803], ["O", 0.7242, 0.0403, 0.4883], ["O", 0.6196, 0.1149, 0.9797], ["O", 0.9119, 0.3362, 0.6321], ["Sr", 0.1945, 0.6598, 0.9254], ["O", 0.1322, 0.1429, 0.8895], ["Sr", 0.7539, 0.4018, 0.673], ["O", 0.8155, 0.5797, 0.8011], ["O", 0.3627, 0.8896, 0.407], ["O", 0.9953, 0.9668, 0.4288], ["O", 0.0474, 0.532, 0.4272], ["Sr", 0.6773, 0.7966, 0.6737], ["O", 0.3559, 0.4985, 0.8124], ["O", 0.9065, 0.4718, 0.7275], ["Ga", 0.2498, 0.1546, 0.855], ["O", 0.7151, 0.5956, 0.5018], ["O", 0.5847, 0.2691, 0.8258], ["Sr", 0.2572, 0.4829, 0.4435], ["O", 0.1653, 0.2275, 0.8172], ["O", 0.755, 0.8634, 0.8281], ["O", 0.588, 0.9073, 0.4357], ["O", 0.0659, 0.4848, 0.7912], ["Sr", 0.7489, 0.2065, 0.9266], ["O", 0.1605, 0.7641, 0.819], ["O", 0.6363, 0.9476, 0.7176], ["O", 0.686, 0.1224, 0.7704], ["O", 0.2602, 0.6892, 0.6366], ["Sr", 0.4787, 0.977, 0.9284], ["O", 0.8636, 0.3575, 0.8894], ["Sr", 0.8221, 0.7634, 0.9349], ["Ga", 0.9144, 0.6208, 0.7045], ["O", 0.1606, 0.1743, 0.5993], ["O", 0.8072, 0.7237, 0.7224], ["Sr", 0.1838, 0.4359, 0.8476], ["O", 0.0558, 0.5278, 0.8945], ["O", 0.297, 0.5763, 0.7099], ["O", 0.6864, 0.3992, 0.9544], ["O", 0.0234, 0.7947, 0.9567], ["O", 0.4143, 0.7538, 0.7666], ["Sr", 0.1006, 0.9431, 0.5267], ["Sr", 0.2709, 0.075, 0.4454], ["Ga", 0.4471, 0.5501, 0.8508], ["O", 0.1186, 0.1362, 0.9843], ["O", 0.0946, 0.2252, 0.7031], ["O", 0.5559, 0.3922, 0.6469], ["O", 0.2511, 0.9236, 0.4853], ["Ga", 0.5822, 0.7593, 0.5764], ["O", 0.3372, 0.026, 0.8401], ["O", 0.874, 0.586, 0.6563], ["Sr", 0.3165, 0.8965, 0.6356], ["Sr", 0.627, 0.0528, 0.8415], ["Sr", 0.9951, 0.2573, 0.5725], ["O", 0.3446, 0.626, 0.8806], ["O", 0.9763, 0.1254, 0.5196], ["O", 0.1435, 0.6297, 0.9902]]}, "structure_after_r2scan": {"lattice_angstrom": [[11.361, 0.0, 0.0], [0.0, 11.361, 0.0], [0.0, 0.0, 36.844]], "sites_fractional": [["Ge", 0.0224, 0.0128, 0.3843], ["Ge", 0.2304, 0.2379, 0.379], ["Ge", 0.9727, 0.4771, 0.3886], ["Ge", 0.2715, 0.7721, 0.3875], ["Ge", 0.4948, 0.9733, 0.3952], ["Ge", 0.7638, 0.2648, 0.3859], ["Ge", 0.5186, 0.5286, 0.384], ["Ge", 0.7409, 0.7248, 0.386], ["Ge", 0.1147, 0.3795, 0.3464], ["Ge", 0.3821, 0.1137, 0.3493], ["Ge", 0.1269, 0.8709, 0.3469], ["Ge", 0.3786, 0.6359, 0.3465], ["Ge", 0.6201, 0.3748, 0.3481], ["Ge", 0.8756, 0.1237, 0.3482], ["Ge", 0.628, 0.873, 0.3506], ["Ge", 0.872, 0.6154, 0.347], ["Ge", 0.9976, 0.249, 0.3078], ["Ge", 0.2524, 0.0006, 0.3085], ["Ge", 0.9982, 0.7449, 0.3092], ["Ge", 0.2492, 0.503, 0.3093], ["Ge", 0.496, 0.2457, 0.3094], ["Ge", 0.7483, 0.9991, 0.3097], ["Ge", 0.5048, 0.7565, 0.308], ["Ge", 0.7472, 0.4953, 0.308], ["Ge", 0.125, 0.125, 0.2698], ["Ge", 0.375, 0.375, 0.2698], ["Ge", 0.125, 0.625, 0.2698], ["Ge", 0.375, 0.875, 0.2698], ["Ge", 0.625, 0.125, 0.2698], ["Ge", 0.875, 0.375, 0.2698], ["Ge", 0.625, 0.625, 0.2698], ["Ge", 0.875, 0.875, 0.2698], ["Ge", 0.0, 0.0, 0.2313], ["Ge", 0.25, 0.25, 0.2313], ["Ge", 0.0, 0.5, 0.2313], ["Ge", 0.25, 0.75, 0.2313], ["Ge", 0.5, 0.0, 0.2313], ["Ge", 0.75, 0.25, 0.2313], ["Ge", 0.5, 0.5, 0.2313], ["Ge", 0.75, 0.75, 0.2313], ["Ge", 0.125, 0.375, 0.1927], ["Ge", 0.375, 0.125, 0.1927], ["Ge", 0.125, 0.875, 0.1927], ["Ge", 0.375, 0.625, 0.1927], ["Ge", 0.625, 0.375, 0.1927], ["Ge", 0.875, 0.125, 0.1927], ["Ge", 0.625, 0.875, 0.1927], ["Ge", 0.875, 0.625, 0.1927], ["Ge", 0.0, 0.25, 0.1542], ["Ge", 0.25, 0.0, 0.1542], ["Ge", 0.0, 0.75, 0.1542], ["Ge", 0.25, 0.5, 0.1542], ["Ge", 0.5, 0.25, 0.1542], ["Ge", 0.75, 0.0, 0.1542], ["Ge", 0.5, 0.75, 0.1542], ["Ge", 0.75, 0.5, 0.1542], ["Ge", 0.125, 0.125, 0.1156], ["Ge", 0.375, 0.375, 0.1156], ["Ge", 0.125, 0.625, 0.1156], ["Ge", 0.375, 0.875, 0.1156], ["Ge", 0.625, 0.125, 0.1156], ["Ge", 0.875, 0.375, 0.1156], ["Ge", 0.625, 0.625, 0.1156], ["Ge", 0.875, 0.875, 0.1156], ["Ge", 0.9976, 0.003, 0.0761], ["Ge", 0.2516, 0.2489, 0.0774], ["Ge", 0.9954, 0.5038, 0.0765], ["Ge", 0.2544, 0.7508, 0.0759], ["Ge", 0.499, 0.9968, 0.0763], ["Ge", 0.7473, 0.2546, 0.077], ["Ge", 0.5047, 0.4943, 0.0767], ["Ge", 0.756, 0.746, 0.076], ["Ge", 0.1243, 0.3762, 0.0405], ["Ge", 0.375, 0.1248, 0.0382], ["Ge", 0.127, 0.8802, 0.0384], ["Ge", 0.3859, 0.6223, 0.0381], ["Ge", 0.6333, 0.3789, 0.0353], ["Ge", 0.8695, 0.1325, 0.0375], ["Ge", 0.6305, 0.8729, 0.0381], ["Ge", 0.8673, 0.6153, 0.0338], ["Ge", 0.0087, 0.2509, 0.9999], ["Ge", 0.2273, 0.0267, 0.999], ["Ge", 0.0224, 0.7344, 0.0025], ["Ge", 0.2358, 0.5132, 0.0029], ["Ge", 0.5135, 0.2343, 0.0002], ["Ge", 0.7311, 0.0203, 0.9992], ["Ge", 0.5284, 0.7309, 0.9987], ["Ge", 0.7385, 0.5012, 0.9843], ["O", 0.2652, 0.4725, 0.9575], ["O", 0.0912, 0.9967, 0.6557], ["Sr", 0.4021, 0.9636, 0.7353], ["O", 0.8187, 0.7617, 0.4247], ["O", 0.9307, 0.8112, 0.5097], ["O", 0.4915, 0.7276, 0.5276], ["Ga", 0.159, 0.6263, 0.6764], ["Ga", 0.6279, 0.069, 0.4491], ["Sr", 0.2332, 0.3164, 0.6365], ["O", 0.6364, 0.6293, 0.9772], ["O", 0.0407, 0.6772, 0.7087], ["O", 0.7016, 0.1997, 0.6891], ["O", 0.2375, 0.7067, 0.4298], ["Sr", 0.1076, 0.4134, 0.7233], ["Sr", 0.9328, 0.2064, 0.851], ["O", 0.5059, 0.4314, 0.8796], ["Sr", 0.0145, 0.7578, 0.4476], ["Ga", 0.8837, 0.4602, 0.7783], ["O", 0.4332, 0.2828, 0.9629], ["Ga", 0.8523, 0.9421, 0.8507], ["O", 0.7877, 0.0731, 0.8723], ["O", 0.5416, 0.6367, 0.8311], ["Ga", 0.6342, 0.7512, 0.8565], ["O", 0.9833, 0.3075, 0.9553], ["O", 0.7961, 0.9825, 0.9575], ["Sr", 0.4871, 0.2656, 0.6972], ["O", 0.5995, 0.5848, 0.577], ["O", 0.5386, 0.1494, 0.8951], ["Sr", 0.1975, 0.626, 0.7773], ["O", 0.923, 0.0676, 0.5982], ["Sr", 0.3972, 0.8025, 0.4711], ["O", 0.3411, 0.1048, 0.684], ["O", 0.8209, 0.3091, 0.7932], ["Sr", 0.7058, 0.4698, 0.8556], ["Sr", 0.9428, 0.6736, 0.8465], ["O", 0.1587, 0.9067, 0.5845], ["Ga", 0.9259, 0.4324, 0.9232], ["O", 0.5178, 0.4387, 0.513], ["Ga", 0.0818, 0.0294, 0.6072], ["O", 0.2642, 0.0037, 0.9535], ["Sr", 0.2315, 0.2542, 0.9382], ["O", 0.0973, 0.4826, 0.6585], ["Sr", 0.841, 0.6587, 0.5518], ["O", 0.866, 0.0248, 0.722], ["Sr", 0.3761, 0.3088, 0.7887], ["O", 0.9254, 0.0008, 0.8086], ["Sr", 0.6399, 0.4428, 0.4589], ["O", 0.2614, 0.2892, 0.423], ["O", 0.6368, 0.6164, 0.4034], ["Sr", 0.4923, 0.391, 0.5786], ["Sr", 0.9173, 0.1443, 0.6623], ["O", 0.3114, 0.4668, 0.5966], ["O", 0.9899, 0.536, 0.584], ["O", 0.4592, 0.4875, 0.4259], ["O", 0.1253, 0.1275, 0.3963], ["O", 0.7057, 0.8216, 0.5608], ["Sr", 0.0774, 0.8952, 0.7071], ["O", 0.5004, 0.7877, 0.6188], ["Sr", 0.1312, 0.9552, 0.8071], ["Ga", 0.3718, 0.705, 0.7199], ["Ga", 0.7066, 0.0776, 0.7203], ["O", 0.5303, 0.8638, 0.8725], ["Ga", 0.2172, 0.1537, 0.7133], ["O", 0.9359, 0.8555, 0.8833], ["O", 0.5728, 0.3743, 0.7554], ["O", 0.8588, 0.5439, 0.9539], ["Ga", 0.4798, 0.2729, 0.8707], ["O", 0.1804, 0.0345, 0.7473], ["Sr", 0.9749, 0.1589, 0.7622], ["Sr", 0.3552, 0.7941, 0.8388], ["Sr", 0.7222, 0.8094, 0.4811], ["O", 0.3163, 0.2734, 0.8682], ["Sr", 0.6066, 0.5949, 0.7631], ["Ga", 0.5729, 0.5825, 0.526], ["Sr", 0.4314, 0.5872, 0.6419], ["O", 0.4871, 0.104, 0.426], ["O", 0.8661, 0.3691, 0.4068], ["O", 0.2914, 0.2909, 0.7311], ["Ga", 0.6616, 0.2725, 0.7826], ["O", 0.4668, 0.7864, 0.9597], ["O", 0.2939, 0.8317, 0.7], ["Sr", 0.1825, 0.6247, 0.5828], ["Sr", 0.8201, 0.9922, 0.5466], ["Ga", 0.9562, 0.4883, 0.6306], ["Sr", 0.7817, 0.88, 0.7644], ["Sr", 0.0183, 0.9894, 0.931], ["Sr", 0.9054, 0.1356, 0.4602], ["O", 0.5148, 0.6586, 0.702], ["Sr", 0.4797, 0.4942, 0.9422], ["O", 0.7162, 0.2028, 0.4286], ["O", 0.7389, 0.6621, 0.8818], ["O", 0.7221, 0.0423, 0.4871], ["O", 0.6104, 0.1148, 0.9818], ["O", 0.8913, 0.3397, 0.6302], ["Sr", 0.1681, 0.6447, 0.9248], ["O", 0.1076, 0.1424, 0.8915], ["Sr", 0.7276, 0.3998, 0.6695], ["O", 0.796, 0.5678, 0.8027], ["O", 0.3591, 0.8939, 0.4064], ["O", 0.995, 0.968, 0.4291], ["O", 0.0396, 0.5374, 0.4268], ["Sr", 0.6518, 0.7887, 0.6739], ["O", 0.3254, 0.4928, 0.8144], ["O", 0.8798, 0.4663, 0.7273], ["Ga", 0.2207, 0.1434, 0.8554], ["O", 0.7111, 0.6, 0.4999], ["O", 0.5608, 0.2613, 0.8251], ["Sr", 0.2511, 0.4877, 0.4371], ["O", 0.1315, 0.2084, 0.8172], ["O", 0.7311, 0.8516, 0.8276], ["O", 0.5825, 0.9092, 0.4354], ["O", 0.0435, 0.4683, 0.7894], ["Sr", 0.7219, 0.1991, 0.9262], ["O", 0.132, 0.7529, 0.8215], ["O", 0.6148, 0.944, 0.7161], ["O", 0.6577, 0.1152, 0.7688], ["O", 0.2326, 0.6952, 0.6391], ["Sr", 0.4617, 0.9701, 0.9276], ["O", 0.8401, 0.3465, 0.8904], ["Sr", 0.8019, 0.7572, 0.9359], ["Ga", 0.8873, 0.6163, 0.7054], ["O", 0.1484, 0.1792, 0.5988], ["O", 0.7754, 0.7126, 0.7244], ["Sr", 0.1524, 0.4159, 0.8456], ["O", 0.0333, 0.5131, 0.8938], ["O", 0.2677, 0.5766, 0.7119], ["O", 0.6721, 0.3957, 0.9554], ["O", 0.0061, 0.7876, 0.9577], ["O", 0.3817, 0.7537, 0.7684], ["Sr", 0.1012, 0.9524, 0.5248], ["Sr", 0.2772, 0.082, 0.4446], ["Ga", 0.4215, 0.5427, 0.8519], ["O", 0.1107, 0.1347, 0.9854], ["O", 0.0702, 0.2193, 0.7037], ["O", 0.5206, 0.3876, 0.646], ["O", 0.2604, 0.9354, 0.4867], ["Ga", 0.5675, 0.7543, 0.5751], ["O", 0.3042, 0.0115, 0.8424], ["O", 0.8496, 0.5841, 0.657], ["Sr", 0.3006, 0.903, 0.6373], ["Sr", 0.6007, 0.0435, 0.8401], ["Sr", 0.9813, 0.2587, 0.5707], ["O", 0.3301, 0.6252, 0.8833], ["O", 0.9724, 0.1292, 0.5184], ["O", 0.1386, 0.632, 0.9916]]}, "definitions": "The barrier for holes is the channel's valence edge less the insulator's, and that for electrons is the insulator's conduction edge less the channel's. By our own rule, the glass's valence edge passes over one filled level for every 20 anions, which in oxides usually puts it 0.2 to 0.7 eV under the highest, and with nitrogen can put it further. Its conduction edge passes over up to as many empty levels that are spread over fewer than ten atoms.", "run_times": ["r²SCAN and HSE06 on the channel's crystal in our DFT code (8 atoms): 44 s on 16 vCPUs (Intel Xeon).", "melt, quench and vibrations of the glass with PET-MAD, 6 runs (101 atoms): 929 to 975 s each on 4 vCPUs (Intel Xeon).", "r²SCAN relaxation of the glass in our DFT code, 6 runs (101 atoms): 271 to 948 s each on 16 vCPUs (Intel Xeon).", "levels of the glass in our DFT code, once with HSE06 and twice with dielectric-dependent PBE0, 6 runs (101 atoms): 390 to 1,043 s each on 16 vCPUs (Intel Xeon).", "melt and quench of the insulator on the channel with PET-MAD, 10 runs (233 atoms): 810 to 2,174 s each on 16 vCPUs (AMD EPYC).", "r²SCAN relaxation of the stack in our DFT code, 10 runs (233 atoms): 256 to 824 s each on 16 vCPUs (AMD EPYC, Intel Xeon)."]}